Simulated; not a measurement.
{"material": "amorphous Si₀.₆Hf₀.₄O₁.₄₅N₀.₃₆ on GaN", "family": "amorphous insulators on GaN and silicon carbide", "design": {"channel": "GaN", "host": "Si", "guest": "Hf", "share": 0.4, "nitrogen": 0.2}, "what": "one cell of amorphous Si₀.₆Hf₀.₄O₁.₄₅N₀.₃₆", "formula": "Hf16N14O59Si24", "method": "Quenched from the melt with the learned potential PET-MAD, which also gave the vibrations, and relaxed with its cell in r²SCAN (our DFT code). The gap with vibrations is from one snapshot, so its difference from the gap at rest is noisy. A gap is at Γ. It passes over one filled level for every 20 anions, and up to as many empty ones that are spread over fewer than ten atoms. The optical permittivity is from r²SCAN in VASP.", "check_against_measurements": {"summary": "Barriers for holes were compared with 18 photoemission values from three groups, mostly of simple oxides on GaN. A change of insulator within one group's values was 0.63 eV off, against 1.03 eV for predicting no change, but among the metal oxides alone it was hardly better than predicting no change. Barriers for electrons failed the same check (1.6 eV off, no better than no change), and oxynitrides, the interface's own dipole and the other properties are unchecked.", "properties": {"barrier for holes": {"bar": "missed, with an error in a change of 0.63 eV, where 0.5 was allowed and predicting no change gives 1.03", "least_change_taken_as_resolved": "0.65 eV"}}, "failed": {"barrier for electrons": "an error in a change of 1.63 eV, against a bar of 0.50 and 1.60 for predicting no change"}}, "known_limit": "Against 12 measured cases on GaN and SiC, ten of this method's conduction edges were within about 0.8 eV, as often high as low. MgO's was about 3 eV too low, and that of an oxide of Al and Ti 1.5 eV too high. So a change in the barrier for electrons between insulators was no better than predicting none.", "caveats": ["By our own rule, a cell is partly crystallised if its cations' strongest Bragg peak is over half a perfect crystal's. Glassy ones have 0.15 to 0.4 of it, and some lie between.", "The hybrid's gaps of these glasses can miss those of real films by about 2 eV either way. Silica's is 9.9 eV against a measured 8.9 (Afanas'ev and Stesmans, 2000), and MgO's barriers on GaN are 2.3 eV for holes and 0.1 for electrons, against a measured 1.2 and 2.8 (Supardan and colleagues, 2019)."], "quench_ps": 13.8, "partly_crystallised": false, "density_g_cm3": 5.273, "optical_permittivity_zz": 3.311, "gap_ev": {"r2scan": 4.516, "hse06": 5.546, "dielectric_dependent_pbe0": 6.783, "dielectric_dependent_pbe0_with_vibrations": 6.236}, "cations": {"Hf": {"anions_around": 6.125, "median_bond_angstrom": 2.126}, "Si": {"anions_around": 4.042, "median_bond_angstrom": 1.662}}, "largest_force_left_ev_angstrom": 0.048, "structure_from_learned_potential": {"lattice_angstrom": [[11.388, 0.0, 0.0], [0.0, 11.388, 0.0], [0.0, 0.0, 11.388]], "sites_fractional": [["O", 0.2339, 0.3109, 0.889], ["O", 0.7373, 0.7631, 0.4056], ["O", 0.7191, 0.6359, 0.2013], ["Si", 0.7617, 0.3061, 0.3362], ["O", 0.0443, 0.0598, 0.9393], ["Si", 0.1649, 0.2846, 0.7531], ["Si", 0.3124, 0.5242, 0.1749], ["O", 0.2293, 0.5548, 0.5343], ["Si", 0.5188, 0.3728, 0.2407], ["O", 0.0904, 0.6384, 0.7781], ["O", 0.3093, 0.6477, 0.1058], ["O", 0.6678, 0.5343, 0.7548], ["N", 0.7893, 0.1699, 0.3927], ["N", 0.2416, 0.0207, 0.796], ["O", 0.8919, 0.5751, 0.813], ["Si", 0.4071, 0.7894, 0.3326], ["Hf", 0.2446, 0.376, 0.5382], ["Si", 0.464, 0.994, 0.5003], ["O", 0.0601, 0.2707, 0.2263], ["Si", 0.2924, 0.2656, 0.0238], ["O", 0.378, 0.8613, 0.2081], ["Hf", 0.3955, 0.9087, 0.8031], ["Hf", 0.0441, 0.1146, 0.1086], ["Si", 0.9882, 0.6848, 0.1361], ["O", 0.9195, 0.4642, 0.6106], ["N", 0.0745, 0.4768, 0.9644], ["O", 0.1777, 0.4196, 0.7055], ["O", 0.604, 0.7043, 0.6155], ["Hf", 0.1395, 0.6792, 0.3976], ["O", 0.5532, 0.2963, 0.8111], ["N", 0.6176, 0.3499, 0.354], ["O", 0.7992, 0.312, 0.1996], ["Hf", 0.0736, 0.431, 0.1472], ["O", 0.8474, 0.4026, 0.3974], ["N", 0.9192, 0.0094, 0.2247], ["O", 0.9217, 0.2335, 0.0267], ["Si", 0.2506, 0.0684, 0.6543], ["O", 0.6249, 0.9402, 0.0082], ["Hf", 0.8992, 0.1736, 0.8672], ["N", 0.748, 0.5143, 0.9893], ["O", 0.564, 0.8635, 0.7812], ["Hf", 0.275, 0.6156, 0.705], ["N", 0.1069, 0.74, 0.2078], ["O", 0.7736, 0.7554, 0.0085], ["O", 0.3871, 0.0153, 0.6231], ["Si", 0.9563, 0.4417, 0.4756], ["Si", 0.0978, 0.2447, 0.3666], ["Hf", 0.7319, 0.1006, 0.5597], ["Hf", 0.2355, 0.8134, 0.0908], ["N", 0.6519, 0.2717, 0.5923], ["O", 0.1529, 0.8578, 0.945], ["O", 0.1058, 0.7428, 0.5672], ["Si", 0.1178, 0.9621, 0.8535], ["O", 0.5928, 0.4923, 0.5387], ["Si", 0.5672, 0.3587, 0.4986], ["Si", 0.5309, 0.196, 0.9108], ["O", 0.4253, 0.0945, 0.4075], ["N", 0.2395, 0.2166, 0.6475], ["O", 0.9087, 0.7996, 0.1796], ["O", 0.9956, 0.69, 0.9939], ["O", 0.8253, 0.0115, 0.936], ["O", 0.6535, 0.1872, 0.9832], ["O", 0.7418, 0.1492, 0.7534], ["O", 0.0255, 0.9269, 0.7498], ["Si", 0.3845, 0.2257, 0.3798], ["Hf", 0.7338, 0.3364, 0.0438], ["O", 0.9956, 0.5799, 0.4453], ["O", 0.5116, 0.0733, 0.8416], ["O", 0.4304, 0.4884, 0.2439], ["O", 0.0488, 0.8537, 0.3847], ["O", 0.2912, 0.5532, 0.8715], ["Si", 0.0144, 0.5935, 0.8918], ["O", 0.0314, 0.1234, 0.3887], ["Hf", 0.9763, 0.6283, 0.6345], ["O", 0.5649, 0.6736, 0.0369], ["Si", 0.5717, 0.5728, 0.6531], ["O", 0.1892, 0.5126, 0.2551], ["O", 0.4252, 0.2617, 0.2474], ["Si", 0.7028, 0.6386, 0.0559], ["O", 0.16, 0.0032, 0.5656], ["O", 0.4177, 0.8723, 0.4443], ["O", 0.8786, 0.9903, 0.4842], ["O", 0.5281, 0.7223, 0.2971], ["Si", 0.8973, 0.0734, 0.3625], ["O", 0.2085, 0.1727, 0.0821], ["N", 0.608, 0.9848, 0.5213], ["Hf", 0.7081, 0.8269, 0.5675], ["N", 0.2701, 0.4096, 0.0738], ["Si", 0.6791, 0.2845, 0.7396], ["O", 0.0345, 0.2382, 0.7811], ["O", 0.7681, 0.9537, 0.6826], ["O", 0.4211, 0.2235, 0.9948], ["O", 0.3208, 0.7771, 0.7246], ["O", 0.2397, 0.2306, 0.3808], ["Si", 0.671, 0.7404, 0.2868], ["Hf", 0.5167, 0.8285, 0.0865], ["Si", 0.0242, 0.8809, 0.2443], ["Hf", 0.0202, 0.9021, 0.5739], ["O", 0.9569, 0.5526, 0.1761], ["Hf", 0.7897, 0.9122, 0.082], ["O", 0.3056, 0.6991, 0.359], ["N", 0.4183, 0.3291, 0.4825], ["O", 0.3834, 0.8636, 0.9781], ["O", 0.1264, 0.9566, 0.1656], ["O", 0.437, 0.5554, 0.6891], ["O", 0.8773, 0.7646, 0.6075], ["Si", 0.219, 0.4569, 0.936], ["Hf", 0.6717, 0.9856, 0.8325], ["O", 0.5824, 0.3767, 0.1162], ["N", 0.7871, 0.3451, 0.8315], ["Si", 0.7717, 0.4949, 0.8438], ["N", 0.0765, 0.3571, 0.4563], ["O", 0.6653, 0.8625, 0.2063]]}, "structure_after_r2scan": {"lattice_angstrom": [[11.403, 0.149, -0.113], [0.149, 11.519, 0.108], [-0.113, 0.108, 11.2]], "sites_fractional": [["O", 0.2292, 0.3084, 0.8894], ["O", 0.728, 0.7668, 0.4212], ["O", 0.7226, 0.6361, 0.2125], ["Si", 0.7632, 0.3098, 0.3358], ["O", 0.0509, 0.0606, 0.9407], ["Si", 0.1601, 0.2827, 0.7506], ["Si", 0.3144, 0.5229, 0.171], ["O", 0.2277, 0.5514, 0.5286], ["Si", 0.519, 0.3707, 0.2343], ["O", 0.0842, 0.6371, 0.7793], ["O", 0.3091, 0.6467, 0.1022], ["O", 0.6602, 0.5338, 0.7555], ["N", 0.7958, 0.1744, 0.3924], ["N", 0.2457, 0.0154, 0.7954], ["O", 0.8851, 0.5755, 0.8145], ["Si", 0.409, 0.7915, 0.3362], ["Hf", 0.2438, 0.3746, 0.5359], ["Si", 0.466, 0.9987, 0.4973], ["O", 0.0588, 0.2749, 0.2213], ["Si", 0.2935, 0.2643, 0.0282], ["O", 0.3771, 0.8627, 0.2086], ["Hf", 0.402, 0.9061, 0.7976], ["Hf", 0.0484, 0.1142, 0.1122], ["Si", 0.991, 0.688, 0.1374], ["O", 0.9168, 0.4667, 0.6108], ["N", 0.0718, 0.4764, 0.9652], ["O", 0.1715, 0.4164, 0.7014], ["O", 0.5923, 0.7011, 0.6111], ["Hf", 0.1428, 0.6751, 0.4012], ["O", 0.5512, 0.2941, 0.8083], ["N", 0.6168, 0.3473, 0.3506], ["O", 0.8022, 0.3175, 0.1983], ["Hf", 0.0763, 0.4358, 0.1504], ["O", 0.8408, 0.4096, 0.3979], ["N", 0.9211, 0.0079, 0.2257], ["O", 0.9172, 0.2229, 0.0271], ["Si", 0.2488, 0.0671, 0.6518], ["O", 0.626, 0.9324, 0.004], ["Hf", 0.9021, 0.1655, 0.8662], ["N", 0.7484, 0.5124, 0.9945], ["O", 0.5761, 0.8713, 0.7591], ["Hf", 0.2687, 0.6207, 0.701], ["N", 0.1103, 0.7401, 0.2089], ["O", 0.7769, 0.7507, 0.0163], ["O", 0.3865, 0.0165, 0.6193], ["Si", 0.9523, 0.447, 0.474], ["Si", 0.0958, 0.2487, 0.364], ["Hf", 0.7374, 0.1019, 0.5604], ["Hf", 0.2383, 0.8119, 0.0929], ["N", 0.655, 0.2723, 0.5904], ["O", 0.1536, 0.8553, 0.9453], ["O", 0.1078, 0.7358, 0.5755], ["Si", 0.1218, 0.9629, 0.8544], ["O", 0.5857, 0.4905, 0.5357], ["Si", 0.5659, 0.3584, 0.496], ["Si", 0.5295, 0.1932, 0.9091], ["O", 0.4208, 0.0955, 0.3994], ["N", 0.2357, 0.2142, 0.6457], ["O", 0.9115, 0.8004, 0.1848], ["O", 0.9958, 0.6928, 0.9927], ["O", 0.8292, 0.0054, 0.938], ["O", 0.654, 0.1804, 0.9824], ["O", 0.7434, 0.1509, 0.7557], ["O", 0.0252, 0.934, 0.7514], ["Si", 0.383, 0.2286, 0.3758], ["Hf", 0.733, 0.332, 0.04], ["O", 0.9926, 0.5833, 0.4442], ["O", 0.5109, 0.0726, 0.8391], ["O", 0.4353, 0.4892, 0.2401], ["O", 0.0523, 0.8496, 0.3891], ["O", 0.2864, 0.5478, 0.8664], ["Si", 0.0086, 0.5943, 0.8934], ["O", 0.0375, 0.1255, 0.3828], ["Hf", 0.9692, 0.6291, 0.6339], ["O", 0.5685, 0.6742, 0.04], ["Si", 0.5631, 0.5716, 0.6494], ["O", 0.1959, 0.5136, 0.2562], ["O", 0.4219, 0.2657, 0.2415], ["Si", 0.7065, 0.6364, 0.0634], ["O", 0.1584, 0.0005, 0.5645], ["O", 0.4289, 0.8748, 0.4455], ["O", 0.8879, 0.996, 0.4858], ["O", 0.528, 0.7228, 0.2953], ["Si", 0.9026, 0.0766, 0.3614], ["O", 0.2121, 0.172, 0.0876], ["N", 0.6105, 0.9935, 0.5216], ["Hf", 0.6951, 0.8304, 0.5863], ["N", 0.2718, 0.4086, 0.0727], ["Si", 0.6786, 0.2856, 0.7399], ["O", 0.0315, 0.2366, 0.7781], ["O", 0.7749, 0.9596, 0.6844], ["O", 0.4199, 0.2191, 0.9931], ["O", 0.3255, 0.7754, 0.7262], ["O", 0.2385, 0.2384, 0.3793], ["Si", 0.6717, 0.74, 0.2961], ["Hf", 0.5194, 0.8263, 0.0903], ["Si", 0.0274, 0.8801, 0.2463], ["Hf", 0.0217, 0.8993, 0.5762], ["O", 0.9606, 0.5574, 0.1792], ["Hf", 0.7898, 0.9082, 0.0859], ["O", 0.3074, 0.7071, 0.3691], ["N", 0.4183, 0.3266, 0.4804], ["O", 0.3884, 0.8609, 0.9739], ["O", 0.1283, 0.9542, 0.1682], ["O", 0.4286, 0.5541, 0.6835], ["O", 0.8725, 0.7681, 0.614], ["Si", 0.2148, 0.4533, 0.9316], ["Hf", 0.6749, 0.9908, 0.8332], ["O", 0.5794, 0.3694, 0.1075], ["N", 0.7833, 0.3461, 0.834], ["Si", 0.7674, 0.495, 0.8456], ["N", 0.0724, 0.3606, 0.4517], ["O", 0.6675, 0.8611, 0.2115]]}, "run_times": ["r²SCAN and HSE06 on the channel's crystal in our DFT code (4 atoms): 11 s on 16 vCPUs (Intel Xeon).", "melt, quench and vibrations of the glass with PET-MAD, 6 runs (113 atoms): 1,573 to 2,464 s each on 4 vCPUs (AMD EPYC, Intel Xeon).", "r²SCAN relaxation of the glass in our DFT code, 6 runs (113 atoms): 252 to 396 s each on 16 vCPUs (AMD EPYC).", "levels of the glass in our DFT code, once with HSE06 and twice with dielectric-dependent PBE0, 6 runs (113 atoms): 564 to 727 s each on 16 vCPUs (AMD EPYC, Intel Xeon).", "melt and quench of the insulator on the channel with PET-MAD, 10 runs (289 atoms): 620 to 1,483 s each on 16 vCPUs (AMD EPYC, Intel Xeon).", "r²SCAN relaxation of the stack in our DFT code, 10 runs (379 atoms): 554 to 1,099 s each on 16 vCPUs (AMD EPYC, Intel Xeon)."]}